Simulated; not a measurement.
{"formula": "Sr6BiSb2As", "space_group": "P2_1/c", "property": "Mössbauer parameters", "of": {"nucleus": "121Sb"}, "method": {"name": "r²SCAN+rVV10", "program": "dft", "known_error": "In our tests its isomer shifts missed 16 measured ones by 0.5 mm/s on average, and its quadrupole couplings missed 83 measured ones of various elements, three of them Sb's, by 10% in the median."}, "notes": ["The parameters are for atoms at rest. Velocities are for the γ ray of 37.13 keV. The coupling is eQVzz, for the ground level's tabulated quadrupole moment Q of −543 mb (Stone, IAEA, INDC(NDS)-0833, 2021).", "The isomer shift is against InSb, from the density at the nucleus by a straight line that is fitted to the measured shifts of 16 sites. In our tests that line put InSb itself at +0.47 mm/s, and not at zero. How well it ranks similar crystals hasn't been tested.", "Spin–orbit coupling is left out, which can move the gradients at and beside Bi and Sb. In our tests it moved some heavy elements' by next to nothing, and Bi's in Bi₂Se₃ by over half.", "The remaining notes are on the crystal's structure and ground state.", "Without spin–orbit coupling, the gap in r²SCAN+rVV10 of a compound of Pb, Bi or Po can be far wider than the real one, as it is in PbTe and Bi₂Te₃.", "With spin–orbit coupling a gap in r²SCAN+rVV10 is usually too narrow, so it needn't be nearer the real one than the gap without."], "values": {"sites": {"Sb": {"isomer_shift_mm_per_s": 1.08, "quadrupole_coupling_mm_per_s": 2.69, "Vzz_1e21_V_per_m2": -6.14, "asymmetry": 0.56, "Vzz_axis": "at 15° to its shortest bond (to Sr)"}}}, "structure": {"cell": {"a": 8.055, "b": 8.63, "c": 13.895, "beta": 124.68}, "sites": [["Sr", "4e", 0.1277, 0.1787, 0.4353], ["Sr", "4e", 0.2441, 0.6994, 0.4213], ["Sr", "4e", 0.4072, 0.0766, 0.2587], ["Bi", "2a", 0, 0, 0], ["Sb", "4e", 0.2193, 0.0778, 0.745], ["As", "2d", 0.5, 0, 0.5]], "relaxed_in": "r²SCAN+rVV10", "starting_structure": "a calculated one from the Alexandria database"}, "ground_state": {"method": "r²SCAN+rVV10", "program": "dft", "energy_above_hull_meV_per_atom": 70, "magnetic_order": "none"}, "notes_on_the_results": {"notes": ["By Löwdin's projections, Sb's valence shell holds 1.52 s and 4.09 p electrons, of which the p orbital along the axis of Vzz holds 1.38 electrons, and the two across it 1.35 each on average. These counts move charge from anions to cations, so they compare only between sites with like neighbours, and to about 0.03 electron. In our tests an imbalance of under 0.2 electron followed the gradient poorly. In a few test crystals an s electron was worth about −19 mm/s of shift, and a p electron +1."]}, "run_times": {"this_property": ["r²SCAN+rVV10 single point with electric field gradients (20 atoms, 60 k-points): 21 s on 16 vCPUs (AMD EPYC).", "r²SCAN+rVV10 single point (20 atoms, 60 k-points): 32 s on 16 vCPUs (AMD EPYC).", "Together these used 14 vCPU-minutes."]}}